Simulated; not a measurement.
{"formula": "Cs2WO4", "space_group": "Pnma", "property": "surface energy and band edges", "of": {"face": "(1 0 0)", "termination": "Cs, with 3 O at 0.30 Å, W at 0.91 Å and CsO at 2.72 Å beneath it as cut"}, "method": {"name": "r²SCAN on a slab, with HSE06 for the band edges that are marked so", "program": "dft", "known_error": "In our tests on ten faces, ionisation energies were on average 0.4 eV off in HSE06 and 0.8 in r²SCAN, and up to 1.1 and 1.7 too low (MgO), and seven faces' affinities 0.3 and 0.4 eV off on average, and up to 0.9 and 1.2; the surface energy is untested."}, "notes": ["The band edges are the crystal's own, and leave out the face's states in the gap.", "The cut isn't flat, but goes round some atoms.", "The cut breaks 28.6 Cs–O (3.08 to 3.66 Å) bonds per nm², for the two new faces together.", "The slab is bare and stoichiometric. A learned potential (PET-OMat) chose its cut and starting positions, from which r²SCAN relaxed it, with its middle held. A reconstruction may have been missed.", "The values leave out spin–orbit coupling.", "The remaining notes are on the crystal's structure and ground state.", "In a wide-gap oxide of Ti, V, Nb, Ta, Mo or W, the gap in r²SCAN is typically 0 to 15% below the measured edge of absorption, by our tests."], "values": {"surface_energy_J_per_m2": 0.24, "ionisation_energy_eV": 6.46, "electron_affinity_eV": 0.93, "ionisation_energy_hse06_eV": 7.22, "electron_affinity_hse06_eV": 0.82, "gap_at_face_eV": 4.91, "filled_surface_states_above_valence_top_eV": 0.62, "tensile_surface_stress_averaged_over_directions_N_per_m": 0.1, "outer_atoms_move_out_from_slab_middle_A": {"Cs": 0.16}}, "structure": {"cell": {"a": 8.555, "b": 6.575, "c": 11.686}, "sites": [["Cs", "4c", 0.0084, 0.25, 0.208], ["Cs", "4c", 0.3298, 0.25, 0.9163], ["W", "4c", 0.2767, 0.25, 0.5784], ["O", "4c", 0.2056, 0.25, 0.4348], ["O", "4c", 0.4845, 0.25, 0.5792], ["O", "8d", 0.2056, 0.0281, 0.6489]], "relaxed_in": "r²SCAN", "starting_structure": "a calculated one from the Materials Project", "slab": {"atoms": 84, "thickness_A": 25.7, "surface_cell": {"a": 6.57, "b": 11.69, "gamma": 90.0}}}, "ground_state": {"method": "r²SCAN", "program": "dft", "energy_above_hull_meV_per_atom": 0, "magnetic_order": "none"}, "run_times": {"this_property": ["The learned potential PET-OMat, first guess at the structure, which DFT may not use (28 atoms): 9 s on 4 vCPUs (Intel Xeon).", "The learned potential PET-OMat, screening and relaxations of candidate slabs, 4 runs (at most 128 atoms): from 92 s (1 face) to 13 min (13 faces) on 16 vCPUs, summing to 23 min.", "r²SCAN relaxation in a fixed cell, 10 runs (6 k-points, cell with vacuum): from 18 s (28 atoms, 4 steps) to 91 s (84 atoms, 9 steps) on 16 vCPUs, summing to 7.2 min.", "r²SCAN single point, 8 runs: from 22 s (28 atoms, 4 k-points, cell with vacuum) to 79 s (28 atoms, 12 k-points, cell with vacuum) on 4 vCPUs, summing to 5.4 min.", "r²SCAN single point, 10 runs (cell with vacuum): from 13 s (28 atoms, 12 k-points) to 76 s (84 atoms, 8 k-points) on 16 vCPUs (AMD EPYC), summing to 6.0 min.", "r²SCAN single point with band energies, 5 runs (cell with vacuum): from 43 s (56 atoms, 12 k-points, bands at 16 k-points) to 2.1 min (84 atoms, 8 k-points, bands at 14 k-points) on 16 vCPUs (AMD EPYC), summing to 7.7 min.", "r²SCAN single point with band energies, 2 runs (28 atoms, bands at 1 k-point): 16 s (12 k-points) and 20 s (18 k-points) on 4 vCPUs (AMD EPYC).", "HSE06 single point with band energies (28 atoms, 12 k-points, bands at 4 k-points): 23 s on 32 vCPUs (AMD EPYC).", "HSE06 single point, 5 runs (cell with vacuum): from 26 s (28 atoms, 4 k-points) to 97 s (56 atoms, 4 k-points) on 16 vCPUs (AMD EPYC), summing to 4.3 min.", "Together these used 13 vCPU-hours.", "These runs were for 5 cuts of its faces together."]}}